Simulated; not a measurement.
{"formula": "La6CrGe2S14", "space_group": "P1", "property": "surface energy and band edges", "of": {"face": "(0 0 1)", "terminations": ["half a plane of S, with S at 0.45 Å and S at 1.04 Å beneath it as cut", "half a plane of S, with S at 0.62 Å and La at 1.03 Å beneath it as cut"]}, "method": {"name": "r²SCAN on a slab", "program": "dft"}, "notes": ["The cut leaves half of one plane on each side, and a face that ends in a whole plane can have very different values.", "The cut breaks 12.5 La–S (2.93 to 3.11 Å) and 0.8 Ge–S (2.23 Å) bonds per nm², for the two new faces together.", "The slab's two sides differ, so its energy and stress are their means, and any pair of numbers is in the order of the terminations.", "The slab is bare and stoichiometric. A learned potential (PET-OMat) chose its cut.", "The remaining notes are on the crystal's structure and ground state.", "r²SCAN can choose the wrong magnetic order, or give one to a crystal that really has none."], "caution": "Some of these results are doubtful; see the notes after them.", "values": {"mean_surface_energy_J_per_m2": null, "ionisation_energy_eV": null, "electron_affinity_eV": null}, "structure": {"cell": {"a": 5.85, "b": 10.272, "c": 10.402, "alpha": 119.22, "beta": 90.44, "gamma": 90.03}, "sites": [["La", "1a", 0, 0, 0], ["La", "1a", 0.0014, 0.4138, 0.512], ["La", "1a", 0.0048, 0.8901, 0.409], ["La", "1a", 0.4951, 0.123, 0.7645], ["La", "1a", 0.4971, 0.6466, 0.8694], ["La", "1a", 0.5004, 0.5331, 0.2759], ["Cr", "1a", 0.7343, 0.7674, 0.6369], ["Ge", "1a", 0.0792, 0.4373, 0.9708], ["Ge", "1a", 0.587, 0.0988, 0.3058], ["S", "1a", 0.2143, 0.1021, 0.3088], ["S", "1a", 0.2259, 0.3582, 0.7474], ["S", "1a", 0.2292, 0.2863, 0.0451], ["S", "1a", 0.2288, 0.6631, 0.1139], ["S", "1a", 0.4853, 0.937, 0.8973], ["S", "1a", 0.5051, 0.8471, 0.4843], ["S", "1a", 0.5072, 0.5332, 0.5561], ["S", "1a", 0.707, 0.4335, 0.968], ["S", "1a", 0.7331, 0.8731, 0.1637], ["S", "1a", 0.7343, 0.2473, 0.2279], ["S", "1a", 0.7352, 0.1791, 0.5296], ["S", "1a", 0.963, 0.0017, 0.7235], ["S", "1a", 0.9635, 0.6853, 0.7889], ["S", "1a", 0.9833, 0.6, 0.3789]], "relaxed_in": "r²SCAN", "starting_structure": "a calculated one from the Materials Project", "slab": {"atoms": 138, "thickness_A": 27.2, "surface_cell": {"a": 10.27, "b": 11.7, "gamma": 90.0}}}, "ground_state": {"method": "r²SCAN", "program": "dft", "energy_above_hull_meV_per_atom": 0, "magnetic_order": "antiferromagnetic"}, "notes_on_the_results": {"notes": ["As cut, the slab has an electric field inside, from a polar cut or from charge that passes between its sides, and it wasn't relaxed. Another termination of this face needn't have one. Such a field tilts a slab's levels, and makes its energy depend on its thickness. So its figures are unreliable, and none is given as a value.", "The remaining notes are on the crystal's structure and ground state.", "The crystal's relaxation began in space group P3 with 23 atoms in the primitive cell, and didn't keep that symmetry.", "Without a U, the gap in r²SCAN of a compound with moments on an open d shell can be several times too narrow."], "on_the_method": {"known_error": "None applies, since it gives no value."}}, "run_times": {"this_property": ["The learned potential PET-OMat, first guess at the structure, which DFT may not use (46 atoms): 9 s on 4 vCPUs (Intel Xeon).", "The learned potential PET-OMat, screening and relaxations of candidate slabs, 4 runs: from 91 s (at most 96 atoms, 1 face) to 5.4 min (at most 200 atoms, 6 faces) on 16 vCPUs (AMD EPYC), summing to 14 min.", "r²SCAN single point, 19 runs (spin-polarised): from 44 s (46 atoms, 3×3×3 k-mesh) to 16 min (138 atoms, 9 k-points, cell with vacuum) on 16 vCPUs (AMD EPYC), summing to 83 min.", "r²SCAN single point, 10 runs (spin-polarised): from 2.8 min (46 atoms, 6×6×6 k-mesh) to 33 min (184 atoms, 24 k-points, cell with vacuum) on 32 vCPUs, summing to 2.6 h.", "r²SCAN relaxation in a fixed cell, 5 runs (spin-polarised, cell with vacuum): from 2.0 min (46 atoms, 9 k-points, 6 steps) to 8.5 min (92 atoms, 9 k-points, 7 steps) on 16 vCPUs (AMD EPYC), summing to 28 min.", "r²SCAN relaxation in a fixed cell, 4 runs (spin-polarised, cell with vacuum): from 4.8 min (138 atoms, 6 k-points, 9 steps) to 31 min (184 atoms, 12 k-points, 8 steps) on 32 vCPUs, summing to 59 min.", "r²SCAN single point with band energies, 5 runs (spin-polarised): from 22 s (46 atoms, 8 k-points, bands at 1 k-point) to 17 min (138 atoms, 9 k-points, bands at 14 k-points, cell with vacuum) on 16 vCPUs (AMD EPYC), summing to 44 min.", "r²SCAN single point with band energies (184 atoms, 24 k-points, bands at 14 k-points, spin-polarised, cell with vacuum): 41 min on 32 vCPUs (Intel Xeon).", "HSE06 single point with band energies (46 atoms, 8 k-points, bands at 3 k-points, spin-polarised): 3.2 min on 32 vCPUs (AMD EPYC).", "HSE06 single point, 3 runs (92 atoms, 4 k-points, spin-polarised, cell with vacuum): 14 to 36 min each on 16 vCPUs (AMD EPYC), summing to 68 min.", "Together these used 202 vCPU-hours.", "These runs were for 6 cuts of its faces together."]}}